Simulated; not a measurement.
{"formula": "Ti2OsPdSb2", "space_group": "I-42d", "property": "orbital make-up of the electronic states", "method": {"name": "r²SCAN, with Löwdin's projections of the states", "program": "our DFT code", "known_error": "In our tests on 61 crystals, our DFT code and VASP agreed within 0.05 eV on a centre and 1 point on a share nine times in ten, but another choice of orbitals often changes a share by 10 to 60% of itself, and typically moves a centre by 0.1 eV, or by 0.3 for an early metal's d and 0.7 for a metal's p."}, "notes": ["Our DFT code projects the states on free atoms' orbitals, made orthogonal by Löwdin's method, and our own script averages over energy, so counts and shares are approximate.", "A shell's centre is the mean energy of the middle 80% of its filled states, over all its element's atoms, and its marks are the means around their 10% and 90% points. Its count includes its share of the bonds, so a formally empty shell has one too.", "Energies are from the valence-band top, and states are counted down to −12 eV, or −17 for Ti 3d, Sb 5s and Sb 5p. A shell may have gaps between its marks, so its centre is a mean and needn't be a level. Weight in a distant band can pull a mark far out, and the centre too.", "The shares of the highest filled and the lowest empty state are means over any states that are degenerate with them. Those within 0.3 eV can differ, since a flatter band nearby can outweigh that state.", "The rest of the states lies in shells that aren't named, such as most elements' outer s, or in no orbital, as between the atoms. Most metals' empty p shells aren't projected on, so their neighbours' counts and shares take in part of that weight.", "These states are calculated without spin–orbit coupling, which would split Os 5d and Sb 5p."], "caution": "The crystal's structure or ground state is in some doubt; see the notes after the results.", "values": {"filled_shells": {"Ti 3d": {"electrons_per_atom": 2.8, "centre_eV": -1.61, "lower_mark_eV": -4.7, "upper_mark_eV": -0.3}, "Os 5d": {"electrons_per_atom": 7.3, "centre_eV": -2.34, "lower_mark_eV": -4.5, "upper_mark_eV": -0.7}, "Pd 4d": {"electrons_per_atom": 9.2, "centre_eV": -4.08, "lower_mark_eV": -5.2, "upper_mark_eV": -2.6}, "Sb 5s": {"electrons_per_atom": 1.5, "centre_eV": -10.07, "lower_mark_eV": -10.8, "upper_mark_eV": -5.7}, "Sb 5p": {"electrons_per_atom": 3.7, "centre_eV": -3.55, "lower_mark_eV": -5.6, "upper_mark_eV": -0.7}}, "shares_within_0.3_eV_of_the_valence_band_top_percent": {"Ti 3d": 59, "Os 5d": 17, "Sb 5p": 14, "Pd 4d": 1, "the rest": 8}, "shares_within_0.3_eV_of_the_conduction_band_bottom_percent": {"Ti 3d": 78, "Sb 5p": 8, "Pd 4d": 7, "Os 5d": 4, "the rest": 3}, "shares_of_the_highest_filled_state_percent": {"Ti 3d": 88, "Sb 5p": 4, "the rest": 7}, "shares_of_the_lowest_empty_state_percent": {"Ti 3d": 70, "Pd 4d": 12, "Sb 5p": 10, "Os 5d": 5, "the rest": 3}}, "structure": {"cell": {"a": 6.165, "c": 12.3}, "sites": [["Ti", "8d", 0.2396, 0.25, 0.125], ["Os", "4a", 0, 0, 0], ["Pd", "4b", 0, 0, 0.5], ["Sb", "8d", 0.7505, 0.25, 0.125]], "relaxed_in": "r²SCAN", "starting_structure": "a calculated one from the Open Quantum Materials Database"}, "ground_state": {"method": "r²SCAN", "program": "our DFT code", "energy_above_hull_meV_per_atom": 0, "magnetic_order": "none"}, "notes_on_the_results": {"notes": ["The remaining notes are on the crystal's structure and ground state.", "Without spin–orbit coupling, a narrow gap in r²SCAN of a compound of Sb, Te, Hg or Tl can be too wide as well as too narrow."]}, "run_times": {"this_property": ["Our DFT code, r²SCAN single point with density of states (12 atoms, 6×6×6 k-mesh, 10×10×10 k-mesh for the density of states): 47 s on 16 vCPUs (Intel Xeon)."]}}